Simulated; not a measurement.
{"formula": "AgTaO3", "space_group": "Cmcm", "property": "large polarons", "method": {"name": "r²SCAN, by Fröhlich's model and Feynman's solution of it, from the band masses, the Born charges and the vibrations at Γ", "program": "dft", "known_error": "In our tests on six simple semiconductors and halides, the electrons' coupling lay within 20% of the value that follows from measurements in five (listed by Devreese, arXiv:cond-mat/0004497) and was half of it in CuCl (whose measured phonon we took from memory), and holes, edges of d or f bands and compounds of Pb, Bi or Po weren't tested."}, "notes": ["The values leave out spin–orbit coupling.", "The remaining notes are on the crystal's structure and ground state.", "r²SCAN puts Cu's and Ag's filled d levels too high, so such a compound's gap is typically 0.8 to 1.5 eV too narrow, and can close."], "values": {"electron_frohlich_coupling": null, "electron_polaron_binding_meV": null, "electron_polaron_mass_m_e": null, "hole_frohlich_coupling": null, "hole_polaron_binding_meV": null, "hole_polaron_mass_m_e": null, "mean_longitudinal_polar_phonon_meV": null}, "structure": {"cell": {"a": 7.813, "b": 7.874, "c": 7.878}, "sites": [["Ag", "4c", 0, 0.0039, 0.25], ["Ag", "4c", 0, 0.5056, 0.25], ["Ta", "8d", 0.25, 0.25, 0], ["O", "8e", 0.2136, 0, 0], ["O", "8f", 0, 0.2845, 0.0337], ["O", "8g", 0.216, 0.7445, 0.25]], "relaxed_in": "r²SCAN", "starting_structure": "a calculated one from the Open Quantum Materials Database"}, "ground_state": {"method": "r²SCAN", "program": "dft", "energy_above_hull_meV_per_atom": 0, "magnetic_order": "none"}, "notes_on_the_results": {"notes": ["A vibration at Γ is imaginary, at 36i cm⁻¹, so the crystal would distort. That vibration's kinetic energy is 94% O. The model can't be solved with that vibration. ε∞, which doesn't depend on the vibrations, is 5.97."]}, "run_times": {"this_property": ["r²SCAN DFPT Γ-point phonons, permittivity and Born charges with their ground state (20 atoms, 72 k-points, further k-points of its own for the field's response): 2.1 min on 16 vCPUs (AMD EPYC).", "r²SCAN DFPT Γ-point phonons with their ground state (20 atoms, 256 k-points): 3.1 min on 16 vCPUs (AMD EPYC).", "r²SCAN single point with band energies (20 atoms, 32 k-points, bands at 56 k-points): 8 s on 16 vCPUs (AMD EPYC).", "r²SCAN single point with band energies, 6 runs (20 atoms, 32 k-points): from 9 s (bands at 1 k-point) to 13 s (bands at 24 k-points) on 4 vCPUs (AMD EPYC), summing to 71 s.", "Together these used 90 vCPU-minutes."]}}